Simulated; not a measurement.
{"formula": "Sr3CuPtO6", "space_group": "C2/c", "property": "relaxed structure and formation energy", "method": {"name": "r²SCAN", "program": "dft", "known_error": "On oxides and halides in our tests, it missed measured formation enthalpies by 0.07 eV per atom and volumes by 1% on average. Its competing phases and elements may have used any of our builds. Put on one zero, their energies agreed within 0.13 meV per atom in nine of ten, but about one magnetic run in fifty ended in another state."}, "notes": ["A learned potential took the relaxation's first steps, and DFT finished it. No distortion of lower symmetry was looked for, except any that an order of spins or orbitals brings, so the crystal may be unstable against one.", "The values with spin–orbit coupling rest on a further run, with no atom moved and the spins started along c. All the others leave it out.", "The hull is built from a list of measured and predicted phases of these elements, in the same method. Most of those were relaxed by a learned potential and then loosely by DFT, which in a few left the potential's cell as it was.", "In our tests the cohesive energies of 22 transition metals missed by 0.4 eV per atom on average, and a compound carries its elements' errors in proportion.", "A label such as Sr1 counts that element's sites, in the structure's order.", "The formation energy is relative to fcc Sr (ferromagnetic in r²SCAN, unlike the real metal; the moments lower that metal by about 8 meV per Sr atom), fcc Cu, fcc Pt and O₂ molecules.", "Our list of phases has no other structure of this formula, so none was compared.", "r²SCAN binds monovalent Cu in oxides too weakly against divalent Cu and the metal, by about 0.1 eV for each Cu atom in our test against measurement. So it makes Cu₂O unstable against CuO and Cu, though the real one is stable.", "Its gap is called direct or indirect in the zone of the magnetic cell, which is twice as large as the crystal's primitive cell and folds its bands.", "r²SCAN can choose the wrong magnetic order, or give one to a crystal that really has none."], "caution": "Some of these results are doubtful; see the notes after them.", "structure": {"cell": {"a": 9.344, "b": 9.744, "c": 6.687, "beta": 91.55}, "sites": [["Sr", "4e", 0, 0.1008, 0.25], ["Sr", "8f", 0.1855, 0.426, 0.3768], ["Cu", "4e", 0, 0.6943, 0.25], ["Pt", "4c", 0.25, 0.25, 0], ["O", "8f", 0.0557, 0.3382, 0.0358], ["O", "8f", 0.146, 0.072, 0.9288], ["O", "8f", 0.2091, 0.3134, 0.7151]], "relaxed_in": "r²SCAN", "before_relaxation": {"source": "a measured one from the Crystallography Open Database", "space_group": "C2/c", "cell": {"a": 9.317, "b": 9.72, "c": 6.685, "beta": 91.95}, "sites": [["Sr", "4e", 0, 0.1032, 0.25], ["Sr", "8f", 0.1855, 0.4273, 0.3789], ["Cu", "4e", 0, 0.7013, 0.25], ["Pt", "4c", 0.25, 0.25, 0], ["O", "8f", 0.058, 0.341, 0.037], ["O", "8f", 0.141, 0.073, 0.927], ["O", "8f", 0.212, 0.315, 0.715]]}}, "values": {"formation_energy_eV_per_atom": -2.094, "energy_above_hull_meV_per_atom": 0, "cohesive_energy_eV_per_atom": 5.0, "band_gap_eV": 1.39, "gap_is_direct": false, "least_direct_gap_eV": 1.41, "density_g_per_cm3": 6.74, "volume_Å3_per_atom": 13.83, "magnetic_order": "antiferromagnetic", "kind_of_order_is_decided_in_this_method": true, "net_moment_μB_per_formula_unit": 0.0, "formation_energy_with_spin_orbit_eV_per_atom": -2.102, "band_gap_with_spin_orbit_eV": 1.33, "dimensions_of_bonding": 3, "is_polar": false, "nearest_neighbours_Å": {"Cu–O": 1.98, "Pt–O": 2.03, "Sr–O": 2.46}, "neighbours": {"Sr1": "8 O at 2.46 to 2.85 Å", "Sr2": "8 O at 2.47 to 2.82 Å", "Cu": "4 O (2 at 1.98 and 2 at 1.99 Å) [CuO₄ square, angles 83 to 97°]", "Pt": "6 O (4 at 2.03 and 2 at 2.04 Å) [PtO₆ octahedron, angles 81 to 99°]", "O1 and O3": "1 Cu at 1.98 to 1.99 Å, 1 Pt at 2.03 Å (Cu–O–Pt 92°) and 4 Sr at 2.49 to 2.85 Å", "O2": "1 Pt at 2.04 Å and 4 Sr at 2.46 to 2.61 Å"}, "shortest_distances_of_other_pairs_Å": {"Cu–Pt": 2.89, "Sr–Pt": 3.12, "Sr–Cu": 3.24, "Sr–Sr": 3.52}, "lowest_mixture_of_other_formulas": [{"formula": "Sr4PtO6", "space_group": "R-3c", "share_of_atoms": 0.667, "formation_energy_eV_per_atom": -2.488, "structure_is_from": "the Materials Project"}, {"formula": "CuO", "space_group": "C2/c", "share_of_atoms": 0.121, "formation_energy_eV_per_atom": -0.771, "structure_is_from": "the Materials Project"}, {"formula": "SrCu2O4", "space_group": "I4_1/a", "share_of_atoms": 0.106, "formation_energy_eV_per_atom": -1.467, "structure_is_by_analogy": true}, {"formula": "SrPt2O4", "space_group": "P-1", "share_of_atoms": 0.106, "formation_energy_eV_per_atom": -1.447, "structure_is_by_analogy": true}], "energy_above_that_mixture_meV_per_atom": -33}, "measured": ["Measured at an unlisted temperature: a = 9.317 Å, b = 9.720 Å, c = 6.685 Å and β = 91.95° (Acta Crystallographica B 48, 1, 1992; COD 1008498). The relaxed volume is 0.6% larger. In the measured cell, the relaxed fractional coordinates put every atom within 0.07 Å of its measured place.", "Measured: volume 13.80 Å³/atom (293 K, diffraction).", "Measured: volume 13.75 Å³/atom (diffraction)."], "notes_on_the_results": {"notes": ["Through its 8 O, Sr1 shares faces with 4 Sr and 2 Pt, edges with 4 Sr, and corners with 4 Sr, 4 Cu and 2 Pt. Through its 8 O, Sr2 shares faces with 4 Sr and 2 Pt, edges with 4 Sr and 2 Cu, and corners with 4 Sr, 2 Cu and 2 Pt. Through its 4 O, Cu shares edges with 4 Sr and 2 Pt, and corners with 8 Sr. Through its 6 O, Pt shares faces with 6 Sr, edges with 2 Cu, and corners with 6 Sr.", "The relaxed crystal is itself among the listed phases, one from the Materials Project, and the Materials Project or the COD lists a sample in its space group.", "Without a U, the gap in r²SCAN of a compound with moments on an open d shell can be several times too narrow."]}, "run_times": {"relaxation_and_ground_state": ["The learned potential PET-MAD, first guess at the structure, which DFT may not use (22 atoms): 15 s on 4 vCPUs (AMD EPYC).", "r²SCAN single point, 5 runs (22 atoms, 32 k-points): from 11 s (light settings) to 25 s (spin-polarised, light settings) on 4 vCPUs (AMD EPYC), summing to 96 s.", "r²SCAN single point, 10 runs (spin-polarised): from 15 s (44 atoms, 16 k-points, light settings) to 65 s (44 atoms, 64 k-points) on 16 vCPUs (AMD EPYC), summing to 3.7 min.", "r²SCAN relaxation (22 atoms, 32 k-points, spin-polarised, 5 steps): 16 s on 16 vCPUs (AMD EPYC).", "r²SCAN single point with band energies, 4 runs (44 atoms, spin-polarised): from 34 s (12 k-points, bands at 15 k-points) to 2.6 min (64 k-points, bands at 94 k-points) on 16 vCPUs (AMD EPYC), summing to 5.9 min.", "r²SCAN+SOC single point with band energies (44 atoms, 12 k-points, bands at 15 k-points): 7.7 min on 16 vCPUs (AMD EPYC).", "Together these used 4.8 vCPU-hours."]}}